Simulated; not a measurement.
{"formula": "ThIr3B2", "space_group": "P6/mmm", "property": "electric field gradients and quadrupole couplings", "method": {"name": "r²SCAN", "program": "dft", "known_error": "These runs use the DFT code's usual PAW data, as the ground state did."}, "notes": ["The gradients are for atoms at rest. Vzz is the tensor's principal value of largest size. A coupling is the size of eQVzz/h, for the isotope's tabulated quadrupole moment Q (Stone, IAEA, INDC(NDS)-0833, 2021).", "Spin–orbit coupling is left out, which can move the gradients at and beside Th and Ir. In our tests it moved some heavy elements' by next to nothing, and Bi's in Bi₂Se₃ by over half.", "We haven't compared a gradient at Th with measurement, so the known error doesn't cover it.", "The gradients are those of the magnetic state, whose order, uneven filling of the orbitals or slight distortion can give a site a gradient or an asymmetry that the structure's symmetry forbids. Where it makes a site's atoms differ, the largest is given. An NQR line leaves out the hyperfine field of that order, which would split it.", "The remaining notes are on the crystal's structure and ground state.", "A real form can lie above another if it is made at high pressure or temperature. DFT can also misrank two forms, as r²SCAN puts rutile above anatase, and hcp Co above bcc."], "caution": "Some of these results are doubtful; see the notes after them.", "values": {"sites": {"Th": {"Vzz_1e21_V_per_m2": 65.4, "asymmetry": 0.0, "isotope": "229Th", "quadrupole_coupling_size_MHz": 4921, "highest_NQR_line_MHz": 1476}, "Ir": {"Vzz_1e21_V_per_m2": 10.2, "asymmetry": 0.85, "Vzz_axis": "along c", "isotope": "191Ir", "quadrupole_coupling_size_MHz": 201, "highest_NQR_line_MHz": 112}, "B": {"Vzz_1e21_V_per_m2": -0.36, "asymmetry": 0.01, "isotope": "11B", "quadrupole_coupling_size_MHz": 0.35, "highest_NQR_line_MHz": 0.175}}}, "structure": {"cell": {"a": 5.467, "c": 3.231}, "sites": [["Th", "1a", 0, 0, 0], ["Ir", "3g", 0.5, 0, 0.5], ["B", "2c", "1/3", "2/3", 0]], "relaxed_in": "r²SCAN", "starting_structure": "a measured one from the Crystallography Open Database"}, "ground_state": {"method": "r²SCAN", "program": "dft", "energy_above_hull_meV_per_atom": 23, "magnetic_order": "antiferromagnetic", "kind_of_order_is_decided_in_this_method": false}, "notes_on_the_results": {"notes": ["At Ir, a coarser mesh of k-points changes the gradient by 5%.", "By Löwdin's projections in the DFT code, Ir's d orbitals hold 7.83 electrons, and dxy + dx²−y² − (dxz + dyz)/2 − dz² is −0.03, with z along the axis of Vzz. These counts move charge from anions to cations, so they compare only between sites with like neighbours, and to about 0.03 electron. A positive imbalance makes Vzz more positive, but uneven p orbitals, which aren't counted, often outweigh it.", "The gradient at Ir is less sure than the known error says.", "At Th and B, a coarser mesh of k-points may change the gradient by up to a quarter, or by 0.04 × 10²¹ V/m² where it is small.", "Where the asymmetry is near 1, Vzz's sign and axis say little.", "The remaining notes are on the crystal's structure and ground state.", "The crystal lies 23 meV per atom above another structure of this formula, one from our own calculations in space group Ama2.", "The magnetic order is undecided, since the lowest states are too close to rank with confidence. Only some starts reach its moments, and DFT often gives such a metal moments that the real one lacks, so this one's may not be real."]}, "run_times": {"this_property": ["r²SCAN single point with electric field gradients (12 atoms, 1,120 k-points, spin-polarised): 56 s on 16 vCPUs (Intel Xeon).", "r²SCAN single point with electric field gradients on a coarser k-mesh as a check (12 atoms, 528 k-points, spin-polarised): 2.1 min on 4 vCPUs (Intel Xeon).", "r²SCAN single point (12 atoms, 750 k-points, spin-polarised): 40 s on 16 vCPUs (AMD EPYC).", "Together these used 34 vCPU-minutes."]}}